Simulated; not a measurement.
{"formula": "YZr2F11", "space_group": "Ibam", "property": "band gap under pressure", "method": {"name": "r²SCAN, from cells of slightly less and more volume with the shape and atoms relaxed, at 0 K", "program": "dft", "known_error": "In our tests of r²SCAN on nine mostly stiff crystals without moments, the gap's dE/d ln V was on average 1.0 eV from the measured one and its dE/dP 7 meV per GPa, though a soft crystal's error per GPa can be many times that."}, "notes": ["The remaining notes are on the crystal's structure and ground state.", "The gap of a halide in r²SCAN is typically 25 to 35% too narrow, by our tests."], "caution": "Some of these results are doubtful; see the notes after them.", "structure": {"cell": {"a": 7.747, "b": 9.923, "c": 10.594}, "sites": [["Y", "4a", 0, 0, 0.25], ["Zr", "8j", 0.1369, 0.3184, 0], ["F", "4d", 0.5, 0, 0], ["F", "8j", 0.1286, 0.7174, 0], ["F", "16k", 0.101, 0.1804, 0.14], ["F", "16k", 0.2286, 0.0752, 0.3671]], "relaxed_in": "r²SCAN", "starting_structure": "a calculated one from the Alexandria database"}, "values": {"gap_slope_with_pressure_meV_per_GPa": 36.0, "gap_slope_with_log_volume_eV": -3.4, "least_direct_gap_slope_with_log_volume_eV": null, "hydrostatic_bulk_modulus_GPa": 94.3}, "ground_state": {"method": "r²SCAN", "program": "dft", "energy_above_hull_meV_per_atom": 9, "band_gap_eV": 6.63, "magnetic_order": "none"}, "notes_on_the_results": {"notes": ["With 2% less and more volume (steps of 0.02 in ln V), and the shape and atoms relaxed, the pressure changes by +1.96 and −1.81 GPa, which is a bulk modulus of 94.3 GPa. Each 1% of volume changes a by 0.22%, b by 0.18% and c by 0.60%.", "The r²SCAN gap changes by +67 meV when squeezed and by −69 meV when stretched, so dE/d ln V is −3.40 eV and dE/dP is 36.0 meV per GPa.", "The least direct gap changes by +63 meV when squeezed and by −72 meV when stretched. Those make no single slope. The squeezed side alone gives a dE/d ln V of −3.17 eV and the stretched side −3.59, and neither counts as a result.", "Its elastic constants didn't settle whether the structure is mechanically stable, and these results are for it with its symmetry kept."]}, "run_times": {"this_property": ["r²SCAN relaxation in a fixed cell, 6 runs (28 atoms, 96 k-points): from 16 s (4 steps) to 27 s (5 steps) on 16 vCPUs (AMD EPYC), summing to 2.1 min.", "r²SCAN single point with band energies, 3 runs (28 atoms, 3×3×3 k-mesh, bands at 42 k-points): 7 to 14 s each on 16 vCPUs (AMD EPYC), summing to 28 s.", "Together these used 41 vCPU-minutes."]}}